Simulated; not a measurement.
{"formula": "CeNi3In6", "space_group": "Pmmn", "property": "electric field gradients and quadrupole couplings", "method": {"name": "r²SCAN", "program": "our DFT code", "known_error": "In our tests on 74 crystals, none a known magnet or with a U, 83 quadrupole couplings lay typically 10% from the measured ones, but small ones can be far off, and in four salts with nearly degenerate d orbitals Fe's Mössbauer splittings were mostly 1.6 to 3 times too large."}, "notes": ["The gradients are for atoms at rest. Vzz is the tensor's principal value of largest size. A coupling is the size of eQVzz/h, for the isotope's tabulated quadrupole moment Q (Stone, IAEA, INDC(NDS)-0833, 2021). A site's number counts its element's sites in the structure's order.", "Spin–orbit coupling is left out, which can move the gradients at and beside Ce and In. In our tests it moved some heavy elements' by next to nothing, and Bi's in Bi₂Se₃ by over half.", "The gradients are those of the magnetic state, whose order, uneven filling of the orbitals or slight distortion can give a site a gradient or an asymmetry that the structure's symmetry forbids. Where it makes a site's atoms differ, the largest is given. An NQR line leaves out the hyperfine field of that order, which would split it.", "The remaining notes are on the crystal's structure and ground state.", "r²SCAN leaves the 4f electron of trivalent Ce at the Fermi level, which can make an insulator a metal. A partly filled 4f shell has several states in r²SCAN, and a calculation can end in one that is up to 0.1 eV per atom above the lowest.", "r²SCAN can give a metal moments that are too large, or that the real one lacks, and can choose the wrong order."], "caution": "Some of these results are doubtful; see the notes after them.", "values": {"sites": {"Ce": {"Vzz_1e21_V_per_m2": null}, "Ni1": {"Vzz_1e21_V_per_m2": null}, "Ni2": {"Vzz_1e21_V_per_m2": -2.24, "asymmetry": 0.24, "isotope": "61Ni", "quadrupole_coupling_size_MHz": 8.76, "highest_NQR_line_MHz": 4.42}, "In1": {"Vzz_1e21_V_per_m2": 15.9, "asymmetry": 0.61, "Vzz_axis": "along c", "isotope": "115In", "quadrupole_coupling_size_MHz": 297, "highest_NQR_line_MHz": 48.0}, "In2": {"Vzz_1e21_V_per_m2": -21.5, "asymmetry": 0.82, "Vzz_axis": "along c (towards a neighbouring Ni)", "isotope": "115In", "quadrupole_coupling_size_MHz": 402, "highest_NQR_line_MHz": 63.1}, "In3": {"Vzz_1e21_V_per_m2": 9.45, "asymmetry": 0.55, "Vzz_axis": "at 47° to its shortest bond (to Ni)", "isotope": "115In", "quadrupole_coupling_size_MHz": 176, "highest_NQR_line_MHz": 28.7}, "In4": {"Vzz_1e21_V_per_m2": 15.0, "asymmetry": 0.11, "Vzz_axis": "at 83° to its shortest bond (to Ni)", "isotope": "115In", "quadrupole_coupling_size_MHz": 280, "highest_NQR_line_MHz": 46.6}}}, "structure": {"origin_choice": 2, "cell": {"a": 4.359, "b": 7.576, "c": 12.059}, "sites": [["Ce", "2a", 0.25, 0.25, 0.1757], ["Ni", "2b", 0.25, 0.75, 0.034], ["Ni", "4e", 0.25, 0.5752, 0.4342], ["In", "2a", 0.25, 0.25, 0.49], ["In", "2b", 0.25, 0.75, 0.2495], ["In", "4e", 0.25, 0.0516, 0.9165], ["In", "4e", 0.25, 0.5462, 0.6606]], "relaxed_in": "r²SCAN", "starting_structure": "a calculated one from the Materials Project"}, "ground_state": {"method": "r²SCAN", "program": "our DFT code", "energy_above_hull_meV_per_atom": 13, "magnetic_order": "antiferromagnetic", "kind_of_order_is_decided_in_this_method": false}, "notes_on_the_results": {"notes": ["In 10²¹ V/m², Vzz comes out as +9.72 (asymmetry 0.34) at Ce. That isn't given as a value, since the f shell may be partly filled, and this calculation can't be relied on for which of its orbitals are filled.", "In 10²¹ V/m², Vzz comes out as +0.74 (asymmetry 0.52) at Ni1. That isn't given as a value, since it changes much with the k-points.", "By Löwdin's projections, In1's p orbital along the axis of Vzz holds 0.63 electrons, and the two across it 0.84 each on average; In2's p orbital along the axis of Vzz holds 0.86 electrons, and the two across it 0.59 each on average; In4's p orbital along the axis of Vzz holds 0.59 electrons, and the two across it 0.77 each on average. These counts move charge from anions to cations, so they compare only between sites with like neighbours, and to about 0.03 electron. In our tests such counts followed large changes of a gradient, but not always those of about 10%.", "The gradient at Ni2 is less sure than the known error says. In our repeats of gradients over 0.3 × 10²¹ V/m² that passed our other checks, our DFT code's and VASP's sizes differed by over a quarter at 17 of 48 sites of Ni and 12 of 44 of Ir, against 4% of all others.", "At Ni2, a coarser mesh of k-points may change the gradient by up to a quarter, or by 0.04 × 10²¹ V/m² where it is small.", "Where the asymmetry is near 1, Vzz's sign and axis say little.", "The remaining notes are on the crystal's structure and ground state.", "The magnetic order is undecided, since the lowest states are too close to rank with confidence."]}, "run_times": {"this_property": ["Our DFT code, r²SCAN single point with electric field gradients (40 atoms, 120 k-points, spin-polarised): 38 min on 32 vCPUs (Intel Xeon).", "Our DFT code, r²SCAN single point with electric field gradients, 2 runs (40 atoms, 72 k-points, spin-polarised): 15 min each on 16 vCPUs (AMD EPYC).", "Our DFT code, r²SCAN single point (40 atoms, 120 k-points, spin-polarised): 36 min on 16 vCPUs (AMD EPYC).", "Together these used 38 vCPU-hours."]}}